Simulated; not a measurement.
{"formula": "La3Ir2In4", "space_group": "P-6", "property": "electric field gradients and quadrupole couplings", "method": {"name": "r²SCAN", "program": "dft", "known_error": "These runs use's own PAW data, which differ from the ground state's."}, "notes": ["The gradients are for atoms at rest. Vzz is the tensor's principal value of largest size. A coupling is the size of eQVzz/h, for the isotope's tabulated quadrupole moment Q (Stone, IAEA, INDC(NDS)-0833, 2021). A site's number counts its element's sites in the structure's order.", "Spin–orbit coupling is left out, which can move the gradients at and beside Ir and In. In our tests it moved some heavy elements' by next to nothing, and Bi's in Bi₂Se₃ by over half.", "At La, In1 and In2, a coarser mesh of k-points may change the gradient by up to a quarter, or by 0.04 × 10²¹ V/m² where it is small."], "values": {"sites": {"La": {"Vzz_1e21_V_per_m2": 3.65, "asymmetry": 0.39, "isotope": "139La", "quadrupole_coupling_size_MHz": 18.2, "highest_NQR_line_MHz": 3.83}, "Ir1": {"Vzz_1e21_V_per_m2": 11.8, "asymmetry": 0.0, "Vzz_axis": "along c", "isotope": "191Ir", "quadrupole_coupling_size_MHz": 232, "highest_NQR_line_MHz": 116}, "Ir2": {"Vzz_1e21_V_per_m2": 49.7, "asymmetry": 0.0, "Vzz_axis": "along c", "isotope": "191Ir", "quadrupole_coupling_size_MHz": 982, "highest_NQR_line_MHz": 491}, "In1": {"Vzz_1e21_V_per_m2": 3.93, "asymmetry": 0.0, "isotope": "115In", "quadrupole_coupling_size_MHz": 73.3, "highest_NQR_line_MHz": 12.2}, "In2": {"Vzz_1e21_V_per_m2": 4.25, "asymmetry": 0.79, "isotope": "115In", "quadrupole_coupling_size_MHz": 79.3, "highest_NQR_line_MHz": 12.5}}}, "structure": {"cell": {"a": 7.912, "c": 4.144}, "sites": [["La", "3j", 0.0323, 0.4195, 0], ["Ir", "1a", 0, 0, 0], ["Ir", "1d", "1/3", "2/3", 0.5], ["In", "1f", "2/3", "1/3", 0.5], ["In", "3k", -0.0008, 0.7587, 0.5]], "relaxed_in": "r²SCAN", "starting_structure": "a guess, made by putting other elements into another crystal's structure, and relaxing or resizing it with learned potentials"}, "ground_state": {"method": "r²SCAN", "program": "dft", "energy_above_hull_meV_per_atom": 1, "magnetic_order": "none"}, "notes_on_the_results": {"notes": ["By Löwdin's projections in the DFT code, Ir1's d orbitals hold 8.15 electrons, and dxy + dx²−y² − (dxz + dyz)/2 − dz² is +0.06, with z along the axis of Vzz; Ir2's d orbitals hold 8.12 electrons, and dxy + dx²−y² − (dxz + dyz)/2 − dz² is +0.01, with z along the axis of Vzz. These counts move charge from anions to cations, so they compare only between sites with like neighbours, and to about 0.03 electron. A positive imbalance makes Vzz more positive, but uneven p orbitals, which aren't counted, often outweigh it.", "The gradient at Ir1 and Ir2 is less sure than the known error says."]}, "run_times": {"this_property": ["r²SCAN single point with electric field gradients (9 atoms, 2,160 k-points): 8.0 min on 4 vCPUs (Intel Xeon).", "r²SCAN single point with electric field gradients on a coarser k-mesh as a check (9 atoms, 960 k-points): 82 s on 4 vCPUs (Intel Xeon).", "r²SCAN single point (9 atoms, 588 k-points): 48 s on 4 vCPUs (AMD EPYC).", "Together these used 41 vCPU-minutes."]}}